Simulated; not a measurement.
{"material": "amorphous Hf₀.₈Al₀.₂O₁.₁₆N₀.₅ on InGaAs₂", "family": "amorphous insulators on silicon, germanium and other cubic channels", "design": {"channel": "InGaAs2", "host": "Hf", "guest": "Al", "share": 0.2, "nitrogen": 0.3}, "what": "one periodic stack of amorphous Hf₀.₈Al₀.₂O₁.₁₆N₀.₅ and InGaAs₂(001), with two interfaces", "formula": "Al11Ga24Hf45In24As40N31O72", "method": "A stack is periodic, with two abrupt interfaces on InGaAs₂(001), and has no native oxide, interlayer, hydrogen or fixed charge. Both of the channel's faces end in Ga and In. The insulator has just enough extra anions to take the electrons of the faces' cut bonds. The channel is an unstrained, ordered cell of eight atoms, and not a random alloy. The insulator was melted and quenched between the faces by the learned potential PET-MAD, with every mass set to 25 u, under restraints that keep the channel whole, its back bonds free of anions, the anions apart and the film unpolarised. Then r²SCAN relaxed it for up to about eight steps at one k-point, with the channel's inner planes held, and lined up the two sides by the potentials at their atoms. The insulator's edges are medians over 6 cells of the glass alone, which PET-MAD quenched and r²SCAN relaxed. They are from PBE0 with 1/ε∞ of exact exchange, in one snapshot of PET-MAD's zero-point and 300 K vibrations. The channel's edges are HSE06's at r²SCAN's lattice, with the valence edge raised as spin–orbit coupling raises r²SCAN's. The code is our DFT code, but for the channel's lattice and spin–orbit shift and the glass's ε∞, which are VASP's.", "check_against_measurements": {"summary": "This method failed its check, against internal photoemission from one group on 12 channels and photoemission from seven groups on silicon. Between channels, a change in the insulator's conduction edge over the channel's valence edge was 0.68 eV off (root mean square), where 0.5 was allowed and predicting no change gives 0.70. A change of insulator was 0.69 eV off for electrons, against 0.64, and 0.87 for holes, against 0.92. Without silica, both were about twice as far off as predicting no change. Against internal photoemission, the conduction edges of insulators other than silica lay 0.5 eV too low on silicon, on average, and 0.5 eV too high on germanium. Barriers for holes were 0.7 eV too high on average, and Al₂O₃'s and HfO₂'s on silicon 0.9 to 2.3 eV too high. Nine of the alloy channels weren't compared, SiGe among them. The channel's gap, which the barrier for electrons subtracts, is unchecked, as are the density, the permittivity and the bonds.", "properties": {}}, "caveats": ["The potential feels no long-range field, and it sets where the ions near the interface end up, and so the interface's dipole. Melting eight pairs again in r²SCAN moved their mean barriers by up to 0.7 eV, and the standard errors leave that out.", "A stack has a gap if r²SCAN gives it over 0.3 eV at its one k-point. The others are averaged in, and the mean is unsound if they are the majority.", "By our own rule, a cell is partly crystallised if its cations' strongest Bragg peak is over half a perfect crystal's. Glassy ones have 0.15 to 0.4 of it, and some lie between.", "The hybrid's gaps of these glasses can miss those of real films by about 2 eV either way. Silica's is 9.9 eV against a measured 8.9 (Afanas'ev and Stesmans, 2000)."], "against_photoemission": "This very pair wasn't compared. In the check's HfO₂ on InGaAs₂, the insulator's conduction edge over the channel's valence edge is within 0.1 eV of one group's measured value, and the barrier for holes is 0.55 eV above what follows from that group's gap of the insulator. Nitrogen moves the valence edge, and this design may miss by another amount.", "this_stack": {"electron_barrier_ev": 2.302, "hole_barrier_ev": 1.493, "r2scan_gap_at_one_k_point_ev": 1.307}, "mean_of_all_stacks": {"electron_barrier_ev": 2.188, "hole_barrier_ev": 1.612, "percent_with_a_gap": 100.0}, "partly_crystallised": false, "strongest_bragg_peak_of_the_cations": 0.178, "mean_atom_of_the_channel_faces": {"bonds_to_insulator_anions": 2.0, "bonds_to_insulator_cations": 0.188, "bonds_along_the_face": 0.0, "share_with_under_four_bonds": 0.188}, "largest_force_left_ev_angstrom": 0.181, "quench_ps": 13.8, "structure_from_learned_potential": {"lattice_angstrom": [[11.782, 0.0, 0.0], [0.0, 11.782, 0.0], [0.0, 0.0, 31.461]], "sites_fractional": [["Ga", 0.0237, 0.0147, 0.4725], ["In", 0.2457, 0.2225, 0.4763], ["Ga", 0.9908, 0.4941, 0.468], ["In", 0.2193, 0.7106, 0.4582], ["Ga", 0.5061, 0.0172, 0.4704], ["In", 0.79, 0.274, 0.4766], ["Ga", 0.5129, 0.5427, 0.4787], ["In", 0.7395, 0.7471, 0.4489], ["As", 0.1187, 0.3647, 0.4254], ["As", 0.3833, 0.1245, 0.4212], ["As", 0.1058, 0.8718, 0.4217], ["As", 0.3887, 0.6175, 0.4202], ["As", 0.6134, 0.3761, 0.4327], ["As", 0.8938, 0.1283, 0.426], ["As", 0.6012, 0.8881, 0.4171], ["As", 0.887, 0.6177, 0.4162], ["Ga", 0.0045, 0.2532, 0.3751], ["In", 0.2489, 0.9965, 0.3751], ["Ga", 0.9968, 0.7486, 0.3724], ["In", 0.2453, 0.4896, 0.3751], ["Ga", 0.502, 0.2553, 0.3779], ["In", 0.7543, 0.006, 0.3751], ["Ga", 0.4953, 0.75, 0.3729], ["In", 0.7392, 0.4889, 0.3761], ["As", 0.1151, 0.125, 0.3277], ["As", 0.385, 0.375, 0.3277], ["As", 0.1151, 0.625, 0.3277], ["As", 0.385, 0.875, 0.3277], ["As", 0.6151, 0.125, 0.3277], ["As", 0.885, 0.375, 0.3277], ["As", 0.6151, 0.625, 0.3277], ["As", 0.885, 0.875, 0.3277], ["Ga", 0.0, 0.0, 0.2809], ["In", 0.25, 0.25, 0.2809], ["Ga", 0.0, 0.5, 0.2809], ["In", 0.25, 0.75, 0.2809], ["Ga", 0.5, 0.0, 0.2809], ["In", 0.75, 0.25, 0.2809], ["Ga", 0.5, 0.5, 0.2809], ["In", 0.75, 0.75, 0.2809], ["As", 0.1151, 0.375, 0.234], ["As", 0.385, 0.125, 0.234], ["As", 0.1151, 0.875, 0.234], ["As", 0.385, 0.625, 0.234], ["As", 0.6151, 0.375, 0.234], ["As", 0.885, 0.125, 0.234], ["As", 0.6151, 0.875, 0.234], ["As", 0.885, 0.625, 0.234], ["Ga", 0.0, 0.25, 0.1872], ["In", 0.25, 0.0, 0.1872], ["Ga", 0.0, 0.75, 0.1872], ["In", 0.25, 0.5, 0.1872], ["Ga", 0.5, 0.25, 0.1872], ["In", 0.75, 0.0, 0.1872], ["Ga", 0.5, 0.75, 0.1872], ["In", 0.75, 0.5, 0.1872], ["As", 0.1151, 0.125, 0.1404], ["As", 0.385, 0.375, 0.1404], ["As", 0.1151, 0.625, 0.1404], ["As", 0.385, 0.875, 0.1404], ["As", 0.6151, 0.125, 0.1404], ["As", 0.885, 0.375, 0.1404], ["As", 0.6151, 0.625, 0.1404], ["As", 0.885, 0.875, 0.1404], ["Ga", 0.9974, 0.9992, 0.0926], ["In", 0.2469, 0.2562, 0.0953], ["Ga", 0.9821, 0.5153, 0.0944], ["In", 0.2519, 0.7465, 0.0924], ["Ga", 0.4943, 0.0062, 0.0977], ["In", 0.7432, 0.2602, 0.0933], ["Ga", 0.493, 0.499, 0.0922], ["In", 0.7619, 0.741, 0.0947], ["As", 0.109, 0.3934, 0.0532], ["As", 0.382, 0.1296, 0.051], ["As", 0.1121, 0.8701, 0.0438], ["As", 0.376, 0.6199, 0.04], ["As", 0.601, 0.3717, 0.044], ["As", 0.8812, 0.1295, 0.0447], ["As", 0.6171, 0.8768, 0.058], ["As", 0.8854, 0.6361, 0.0382], ["Ga", 0.0237, 0.2505, 0.0095], ["In", 0.2716, 0.9834, 0.0066], ["Ga", 0.0363, 0.777, 0.9779], ["In", 0.1843, 0.5404, 0.9984], ["Ga", 0.4839, 0.236, 0.9951], ["In", 0.6978, 0.0361, 0.0124], ["Ga", 0.5051, 0.7646, 0.0079], ["In", 0.7001, 0.5428, 0.0054], ["O", 0.0595, 0.8612, 0.6986], ["O", 0.1648, 0.3072, 0.8016], ["O", 0.615, 0.0859, 0.5053], ["Hf", 0.3181, 0.3906, 0.5504], ["N", 0.4336, 0.5347, 0.5332], ["O", 0.3317, 0.4979, 0.7898], ["O", 0.3305, 0.2988, 0.7244], ["Hf", 0.1977, 0.5521, 0.6258], ["O", 0.4966, 0.6808, 0.8031], ["Hf", 0.6736, 0.1434, 0.9139], ["O", 0.0822, 0.6135, 0.4898], ["O", 0.111, 0.194, 0.6831], ["O", 0.8749, 0.9846, 0.7477], ["Hf", 0.8323, 0.1931, 0.6039], ["Hf", 0.8664, 0.8547, 0.8985], ["Hf", 0.1611, 0.9502, 0.9049], ["O", 0.9916, 0.2301, 0.8418], ["N", 0.0952, 0.6386, 0.9549], ["Hf", 0.2354, 0.4365, 0.8439], ["O", 0.7867, 0.179, 0.5387], ["O", 0.3616, 0.9026, 0.7512], ["Hf", 0.3316, 0.9997, 0.805], ["O", 0.4507, 0.1185, 0.7931], ["Hf", 0.7615, 0.3637, 0.8707], ["Hf", 0.9338, 0.6312, 0.6167], ["Hf", 0.5338, 0.2303, 0.5462], ["O", 0.4676, 0.0766, 0.705], ["Hf", 0.1455, 0.1515, 0.8364], ["Hf", 0.8497, 0.8543, 0.7885], ["O", 0.6038, 0.7361, 0.6516], ["N", 0.0478, 0.1723, 0.5887], ["O", 0.0403, 0.6699, 0.8701], ["N", 0.6002, 0.2996, 0.8874], ["O", 0.7287, 0.7331, 0.7678], ["Hf", 0.4861, 0.4928, 0.8182], ["O", 0.7663, 0.7413, 0.6028], ["O", 0.6623, 0.5244, 0.8084], ["Hf", 0.4373, 0.6784, 0.6614], ["Hf", 0.3681, 0.3449, 0.6494], ["Hf", 0.4586, 0.9247, 0.5961], ["O", 0.1847, 0.9724, 0.8405], ["O", 0.5103, 0.8373, 0.9046], ["Al", 0.3761, 0.9567, 0.6974], ["Hf", 0.6678, 0.3867, 0.6602], ["O", 0.2093, 0.1006, 0.7748], ["O", 0.2557, 0.5859, 0.8758], ["Hf", 0.4557, 0.9835, 0.9339], ["O", 0.891, 0.3495, 0.5901], ["Hf", 0.8005, 0.4572, 0.5536], ["Hf", 0.9865, 0.3637, 0.7984], ["N", 0.9608, 0.727, 0.7684], ["O", 0.4473, 0.8828, 0.8291], ["N", 0.3932, 0.3053, 0.9525], ["Hf", 0.8, 0.1289, 0.7774], ["O", 0.0735, 0.3796, 0.7307], ["Hf", 0.2614, 0.9327, 0.5269], ["O", 0.49, 0.769, 0.5628], ["O", 0.7827, 0.2942, 0.8115], ["N", 0.5297, 0.3047, 0.6842], ["Hf", 0.4936, 0.4175, 0.9158], ["N", 0.8842, 0.4132, 0.5004], ["O", 0.5847, 0.9742, 0.6441], ["Hf", 0.6465, 0.6529, 0.912], ["Hf", 0.1816, 0.2422, 0.7394], ["N", 0.308, 0.1633, 0.8608], ["O", 0.0954, 0.5102, 0.8108], ["O", 0.6229, 0.6585, 0.4896], ["Hf", 0.0992, 0.6764, 0.8058], ["O", 0.3316, 0.6614, 0.6072], ["Hf", 0.9953, 0.2843, 0.9083], ["Al", 0.6764, 0.6231, 0.6241], ["Al", 0.5421, 0.4761, 0.5736], ["O", 0.639, 0.3783, 0.5439], ["N", 0.9459, 0.2141, 0.7577], ["O", 0.6563, 0.5832, 0.5675], ["O", 0.3512, 0.172, 0.6424], ["O", 0.0948, 0.1147, 0.8968], ["O", 0.4958, 0.097, 0.5853], ["O", 0.74, 0.9743, 0.9046], ["O", 0.792, 0.3438, 0.7016], ["N", 0.0584, 0.9666, 0.6256], ["O", 0.6729, 0.1952, 0.7475], ["Hf", 0.7576, 0.0047, 0.5348], ["O", 0.8431, 0.0218, 0.5917], ["Hf", 0.0708, 0.3389, 0.5778], ["O", 0.6859, 0.5211, 0.7196], ["O", 0.9589, 0.4315, 0.9422], ["O", 0.616, 0.4966, 0.9494], ["N", 0.5358, 0.343, 0.7878], ["O", 0.2381, 0.9952, 0.678], ["O", 0.2732, 0.741, 0.81], ["Hf", 0.8268, 0.6122, 0.737], ["N", 0.2752, 0.9595, 0.5888], ["O", 0.2003, 0.5349, 0.5599], ["O", 0.0332, 0.4942, 0.6238], ["Al", 0.6917, 0.863, 0.6337], ["N", 0.2888, 0.0394, 0.9414], ["O", 0.6196, 0.7034, 0.9747], ["O", 0.8933, 0.143, 0.665], ["N", 0.3985, 0.3867, 0.86], ["N", 0.105, 0.2412, 0.9623], ["O", 0.1621, 0.3394, 0.8884], ["O", 0.758, 0.8457, 0.5066], ["O", 0.9346, 0.4267, 0.861], ["Hf", 0.95, 0.2792, 0.7008], ["O", 0.867, 0.4739, 0.7697], ["Hf", 0.1893, 0.8558, 0.6424], ["O", 0.4257, 0.8874, 0.9865], ["N", 0.5376, 0.0714, 0.8809], ["Hf", 0.2509, 0.2162, 0.9266], ["Hf", 0.2869, 0.5488, 0.7307], ["Hf", 0.9402, 0.9734, 0.6787], ["Al", 0.1653, 0.6806, 0.9046], ["Hf", 0.3875, 0.7351, 0.8668], ["O", 0.1665, 0.0558, 0.4961], ["O", 0.1636, 0.3272, 0.5252], ["Hf", 0.9305, 0.5618, 0.9061], ["N", 0.4553, 0.3493, 0.5921], ["O", 0.7621, 0.5298, 0.8911], ["N", 0.0128, 0.8828, 0.9337], ["N", 0.2211, 0.3557, 0.6107], ["O", 0.7257, 0.9938, 0.8112], ["Hf", 0.4906, 0.2242, 0.7409], ["O", 0.151, 0.6891, 0.6648], ["Hf", 0.6994, 0.3875, 0.7628], ["O", 0.4198, 0.9538, 0.5143], ["N", 0.8218, 0.2393, 0.909], ["N", 0.6781, 0.2384, 0.6241], ["O", 0.9499, 0.9878, 0.5239], ["Al", 0.9944, 0.0269, 0.5774], ["N", 0.3214, 0.5073, 0.6698], ["N", 0.5799, 0.1097, 0.9692], ["O", 0.7835, 0.5197, 0.6318], ["N", 0.3963, 0.6746, 0.7241], ["N", 0.3938, 0.2647, 0.514], ["Al", 0.649, 0.677, 0.8116], ["O", 0.0714, 0.7112, 0.5889], ["O", 0.8084, 0.8875, 0.6667], ["Al", 0.371, 0.6734, 0.5525], ["O", 0.9306, 0.8822, 0.8419], ["Al", 0.3902, 0.7605, 0.7721], ["O", 0.6502, 0.9091, 0.5743], ["Hf", 0.5371, 0.1423, 0.6465], ["Hf", 0.6123, 0.9238, 0.8545], ["Hf", 0.186, 0.1156, 0.6317], ["O", 0.9255, 0.6502, 0.6864], ["Al", 0.0517, 0.7161, 0.7109], ["O", 0.1511, 0.6411, 0.7439], ["Al", 0.1283, 0.6571, 0.5409], ["N", 0.3887, 0.848, 0.6536], ["N", 0.5022, 0.5909, 0.8819], ["Hf", 0.4674, 0.2215, 0.8465], ["N", 0.6979, 0.7659, 0.8564], ["N", 0.251, 0.7532, 0.5246], ["Hf", 0.659, 0.7474, 0.5453], ["N", 0.2605, 0.8035, 0.903], ["O", 0.8944, 0.5934, 0.5577], ["O", 0.8375, 0.7042, 0.9271], ["O", 0.5589, 0.5231, 0.6328]]}, "structure_after_r2scan": {"lattice_angstrom": [[11.782, 0.0, 0.0], [0.0, 11.782, 0.0], [0.0, 0.0, 31.461]], "sites_fractional": [["Ga", 0.0316, 0.0095, 0.4718], ["In", 0.2539, 0.2166, 0.4775], ["Ga", 0.9964, 0.4912, 0.4669], ["In", 0.2228, 0.7074, 0.4595], ["Ga", 0.5127, 0.0135, 0.4695], ["In", 0.7913, 0.2684, 0.4761], ["Ga", 0.5191, 0.5385, 0.4778], ["In", 0.7437, 0.7436, 0.4473], ["As", 0.1237, 0.3604, 0.4256], ["As", 0.389, 0.1235, 0.4206], ["As", 0.1109, 0.8674, 0.4207], ["As", 0.3916, 0.6173, 0.42], ["As", 0.6156, 0.3723, 0.4324], ["As", 0.8996, 0.126, 0.4256], ["As", 0.6048, 0.8844, 0.416], ["As", 0.8924, 0.6166, 0.4152], ["Ga", 0.0062, 0.2537, 0.3752], ["In", 0.2512, 0.998, 0.3754], ["Ga", 0.9979, 0.7492, 0.3718], ["In", 0.2466, 0.4904, 0.3758], ["Ga", 0.5034, 0.2559, 0.3776], ["In", 0.7562, 0.007, 0.3755], ["Ga", 0.4954, 0.7497, 0.3726], ["In", 0.7405, 0.4889, 0.3766], ["As", 0.1151, 0.125, 0.3277], ["As", 0.385, 0.375, 0.3277], ["As", 0.1151, 0.625, 0.3277], ["As", 0.385, 0.875, 0.3277], ["As", 0.6151, 0.125, 0.3277], ["As", 0.885, 0.375, 0.3277], ["As", 0.6151, 0.625, 0.3277], ["As", 0.885, 0.875, 0.3277], ["Ga", 0.0, 0.0, 0.2809], ["In", 0.25, 0.25, 0.2809], ["Ga", 0.0, 0.5, 0.2809], ["In", 0.25, 0.75, 0.2809], ["Ga", 0.5, 0.0, 0.2809], ["In", 0.75, 0.25, 0.2809], ["Ga", 0.5, 0.5, 0.2809], ["In", 0.75, 0.75, 0.2809], ["As", 0.1151, 0.375, 0.234], ["As", 0.385, 0.125, 0.234], ["As", 0.1151, 0.875, 0.234], ["As", 0.385, 0.625, 0.234], ["As", 0.6151, 0.375, 0.234], ["As", 0.885, 0.125, 0.234], ["As", 0.6151, 0.875, 0.234], ["As", 0.885, 0.625, 0.234], ["Ga", 0.0, 0.25, 0.1872], ["In", 0.25, 0.0, 0.1872], ["Ga", 0.0, 0.75, 0.1872], ["In", 0.25, 0.5, 0.1872], ["Ga", 0.5, 0.25, 0.1872], ["In", 0.75, 0.0, 0.1872], ["Ga", 0.5, 0.75, 0.1872], ["In", 0.75, 0.5, 0.1872], ["As", 0.1151, 0.125, 0.1404], ["As", 0.385, 0.375, 0.1404], ["As", 0.1151, 0.625, 0.1404], ["As", 0.385, 0.875, 0.1404], ["As", 0.6151, 0.125, 0.1404], ["As", 0.885, 0.375, 0.1404], ["As", 0.6151, 0.625, 0.1404], ["As", 0.885, 0.875, 0.1404], ["Ga", 0.9992, 0.0005, 0.0896], ["In", 0.2501, 0.2509, 0.0941], ["Ga", 0.9875, 0.5113, 0.0938], ["In", 0.2469, 0.7522, 0.092], ["Ga", 0.4983, 0.0017, 0.097], ["In", 0.7516, 0.2508, 0.0923], ["Ga", 0.4975, 0.4944, 0.0931], ["In", 0.7654, 0.7381, 0.0946], ["As", 0.1192, 0.3959, 0.0523], ["As", 0.3821, 0.1185, 0.0496], ["As", 0.1056, 0.8614, 0.0399], ["As", 0.3873, 0.6245, 0.0436], ["As", 0.5997, 0.3601, 0.0458], ["As", 0.8947, 0.1404, 0.0403], ["As", 0.6262, 0.8769, 0.0575], ["As", 0.8862, 0.6269, 0.038], ["Ga", 0.0279, 0.2999, 0.9955], ["In", 0.2731, 0.9694, 0.0042], ["Ga", 0.0158, 0.747, 0.9713], ["In", 0.2076, 0.5468, 0.0018], ["Ga", 0.4922, 0.2183, 0.9946], ["In", 0.7146, 0.0356, 0.0132], ["Ga", 0.5185, 0.7609, 0.0087], ["In", 0.7028, 0.5268, 0.0074], ["O", 0.0722, 0.8482, 0.6967], ["O", 0.1793, 0.2897, 0.7997], ["O", 0.6239, 0.0803, 0.5035], ["Hf", 0.3297, 0.3841, 0.5505], ["N", 0.4433, 0.5287, 0.5322], ["O", 0.3491, 0.4799, 0.7889], ["O", 0.3476, 0.282, 0.723], ["Hf", 0.2127, 0.5418, 0.6268], ["O", 0.5209, 0.6603, 0.8041], ["Hf", 0.6869, 0.1287, 0.9135], ["O", 0.0878, 0.6084, 0.49], ["O", 0.1249, 0.1819, 0.6818], ["O", 0.8949, 0.9744, 0.7472], ["Hf", 0.8455, 0.1862, 0.6017], ["Hf", 0.8771, 0.8344, 0.8969], ["Hf", 0.1719, 0.9297, 0.903], ["O", 0.004, 0.2059, 0.8379], ["N", 0.1051, 0.6136, 0.9542], ["Hf", 0.2514, 0.4176, 0.842], ["O", 0.798, 0.1717, 0.5364], ["O", 0.3777, 0.8903, 0.7505], ["Hf", 0.35, 0.9863, 0.8044], ["O", 0.4708, 0.104, 0.7917], ["Hf", 0.7738, 0.3534, 0.8709], ["Hf", 0.9477, 0.6197, 0.6183], ["Hf", 0.5446, 0.224, 0.5465], ["O", 0.4821, 0.0643, 0.7035], ["Hf", 0.1633, 0.1336, 0.8341], ["Hf", 0.8699, 0.8431, 0.7875], ["O", 0.6168, 0.7289, 0.6493], ["N", 0.0596, 0.1635, 0.5882], ["O", 0.0511, 0.6454, 0.8712], ["N", 0.6149, 0.2841, 0.8878], ["O", 0.7504, 0.7174, 0.7719], ["Hf", 0.5033, 0.4753, 0.8175], ["O", 0.7783, 0.735, 0.6003], ["O", 0.6847, 0.5037, 0.8141], ["Hf", 0.4523, 0.6707, 0.6612], ["Hf", 0.3825, 0.3345, 0.6496], ["Hf", 0.4688, 0.915, 0.5958], ["O", 0.2021, 0.9542, 0.8386], ["O", 0.5175, 0.8259, 0.9033], ["Al", 0.3881, 0.9451, 0.6972], ["Hf", 0.682, 0.3762, 0.6584], ["O", 0.2283, 0.0856, 0.773], ["O", 0.2672, 0.5653, 0.8755], ["Hf", 0.4664, 0.9709, 0.9334], ["O", 0.9035, 0.342, 0.5866], ["Hf", 0.8125, 0.4533, 0.5518], ["Hf", 0.0019, 0.3473, 0.7971], ["N", 0.9804, 0.7138, 0.7686], ["O", 0.4659, 0.8606, 0.8251], ["N", 0.4032, 0.2864, 0.9515], ["Hf", 0.8173, 0.1171, 0.7791], ["O", 0.0878, 0.365, 0.7305], ["Hf", 0.2681, 0.9264, 0.527], ["O", 0.4961, 0.7627, 0.561], ["O", 0.8007, 0.2815, 0.8121], ["N", 0.5473, 0.2929, 0.6834], ["Hf", 0.5035, 0.3982, 0.916], ["N", 0.881, 0.4144, 0.4957], ["O", 0.5998, 0.9642, 0.6426], ["Hf", 0.6549, 0.6301, 0.9145], ["Hf", 0.1982, 0.2273, 0.7376], ["N", 0.3263, 0.1419, 0.8583], ["O", 0.1098, 0.4937, 0.8102], ["O", 0.6269, 0.6557, 0.4874], ["Hf", 0.1174, 0.66, 0.8067], ["O", 0.345, 0.6493, 0.6071], ["Hf", 0.0078, 0.2502, 0.9037], ["Al", 0.6901, 0.6166, 0.622], ["Al", 0.5542, 0.4698, 0.5719], ["O", 0.6502, 0.3723, 0.5425], ["N", 0.9562, 0.2034, 0.7555], ["O", 0.6696, 0.5777, 0.565], ["O", 0.366, 0.1616, 0.6414], ["O", 0.1063, 0.0946, 0.8939], ["O", 0.5086, 0.0885, 0.5842], ["O", 0.7549, 0.9575, 0.9042], ["O", 0.8071, 0.3355, 0.6992], ["N", 0.0698, 0.9569, 0.6245], ["O", 0.6929, 0.1826, 0.7476], ["Hf", 0.7672, 0.9972, 0.533], ["O", 0.8513, 0.0146, 0.5898], ["Hf", 0.0841, 0.3305, 0.5788], ["O", 0.7019, 0.5113, 0.7227], ["O", 0.9705, 0.3965, 0.9508], ["O", 0.6257, 0.4764, 0.9505], ["N", 0.5544, 0.3302, 0.7865], ["O", 0.2501, 0.9848, 0.6777], ["O", 0.2946, 0.7203, 0.8098], ["Hf", 0.8445, 0.5992, 0.7384], ["N", 0.2891, 0.9542, 0.5886], ["O", 0.2099, 0.5277, 0.5598], ["O", 0.0466, 0.4835, 0.6253], ["Al", 0.7066, 0.855, 0.6319], ["N", 0.2985, 0.0211, 0.9391], ["O", 0.6267, 0.6877, 0.9757], ["O", 0.9057, 0.1336, 0.6629], ["N", 0.4149, 0.3704, 0.859], ["N", 0.1172, 0.2172, 0.9603], ["O", 0.176, 0.312, 0.884], ["O", 0.7657, 0.8394, 0.5044], ["O", 0.9542, 0.4041, 0.8661], ["Hf", 0.9655, 0.2685, 0.6988], ["O", 0.8846, 0.46, 0.7704], ["Hf", 0.1963, 0.8432, 0.6432], ["O", 0.4342, 0.8769, 0.9858], ["N", 0.5545, 0.0541, 0.8795], ["Hf", 0.2611, 0.1989, 0.9261], ["Hf", 0.307, 0.5433, 0.7311], ["Hf", 0.9533, 0.9654, 0.6788], ["Al", 0.1774, 0.6598, 0.9045], ["Hf", 0.4006, 0.7171, 0.8672], ["O", 0.1746, 0.0496, 0.4953], ["O", 0.1716, 0.3215, 0.5251], ["Hf", 0.9544, 0.5356, 0.9124], ["N", 0.4666, 0.344, 0.5911], ["O", 0.7852, 0.5151, 0.8978], ["N", 0.0246, 0.8676, 0.9313], ["N", 0.2355, 0.3494, 0.6109], ["O", 0.7405, 0.9724, 0.8102], ["Hf", 0.5074, 0.2107, 0.7398], ["O", 0.168, 0.6762, 0.6668], ["Hf", 0.7181, 0.3722, 0.7623], ["O", 0.4234, 0.946, 0.511], ["N", 0.8344, 0.2215, 0.906], ["N", 0.69, 0.2314, 0.6213], ["O", 0.9594, 0.98, 0.523], ["Al", 0.0034, 0.0178, 0.5771], ["N", 0.338, 0.4979, 0.6706], ["N", 0.5909, 0.0975, 0.969], ["O", 0.7977, 0.5148, 0.6307], ["N", 0.4183, 0.6666, 0.7248], ["N", 0.4041, 0.2573, 0.5141], ["Al", 0.6718, 0.6573, 0.8151], ["O", 0.0861, 0.7042, 0.5919], ["O", 0.8227, 0.88, 0.6653], ["Al", 0.3773, 0.6656, 0.5522], ["O", 0.9465, 0.8678, 0.8417], ["Al", 0.4165, 0.7516, 0.7742], ["O", 0.6596, 0.9021, 0.5721], ["Hf", 0.5522, 0.1303, 0.6454], ["Hf", 0.6288, 0.9064, 0.8549], ["Hf", 0.2018, 0.1021, 0.6302], ["O", 0.941, 0.6378, 0.6874], ["Al", 0.0671, 0.7042, 0.7123], ["O", 0.1685, 0.6309, 0.745], ["Al", 0.1326, 0.6481, 0.5422], ["N", 0.4005, 0.8384, 0.6527], ["N", 0.513, 0.5752, 0.8843], ["Hf", 0.4833, 0.2036, 0.8454], ["N", 0.7172, 0.7451, 0.8619], ["N", 0.2558, 0.7468, 0.5253], ["Hf", 0.665, 0.7424, 0.5435], ["N", 0.2705, 0.7831, 0.9025], ["O", 0.9178, 0.5811, 0.5579], ["O", 0.877, 0.6876, 0.9346], ["O", 0.5745, 0.5149, 0.6308]]}, "definitions": "The barrier for holes is the channel's valence edge less the insulator's, and that for electrons is the insulator's conduction edge less the channel's. By our own rule, the glass's valence edge passes over one filled level for every 20 anions, which in oxides usually puts it 0.2 to 0.7 eV under the highest, and with nitrogen can put it further. Its conduction edge passes over up to as many empty levels that are spread over fewer than ten atoms.", "run_times": ["r²SCAN and HSE06 on the channel's crystal in our DFT code (8 atoms): 279 s on 16 vCPUs (AMD EPYC).", "melt, quench and vibrations of the glass with PET-MAD, 6 runs (106 atoms): 945 to 2,847 s each on 4 vCPUs (AMD EPYC, Intel Xeon).", "r²SCAN relaxation of the glass in our DFT code, 6 runs (106 atoms): 215 to 670 s each on 16 vCPUs (AMD EPYC, Intel Xeon).", "levels of the glass in our DFT code, once with HSE06 and twice with dielectric-dependent PBE0, 6 runs (106 atoms): 436 to 1,176 s each on 16 vCPUs (AMD EPYC, Intel Xeon).", "melt and quench of the insulator on the channel with PET-MAD, 10 runs (247 atoms): 934 to 1,339 s each on 16 vCPUs (AMD EPYC).", "r²SCAN relaxation of the stack in our DFT code, 10 runs (247 atoms): 540 to 1,476 s each on 16 vCPUs (Intel Xeon)."]}